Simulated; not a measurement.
{"material": "amorphous Ta₀.₉La₀.₁O₂.₄ on Si", "family": "amorphous insulators on silicon, germanium and other cubic channels", "design": {"channel": "Si", "host": "Ta", "guest": "La", "share": 0.1, "nitrogen": 0}, "what": "one periodic stack of amorphous Ta₀.₉La₀.₁O₂.₄ and Si(001), with two interfaces", "formula": "La3Ta27O88Si88", "method": "A stack is periodic, with two abrupt interfaces on Si(001), and has no native oxide, interlayer, hydrogen or fixed charge. The insulator has just enough extra anions to take the electrons of the faces' cut bonds. The insulator was melted and quenched between the faces by the learned potential PET-MAD, with every mass set to 25 u, under restraints that keep the channel whole, its back bonds free of anions, the anions apart and the film unpolarised. Then r²SCAN relaxed it for up to about eight steps at one k-point, with the channel's inner planes held, and lined up the two sides by the potentials at their atoms. The insulator's edges are medians over 6 cells of the glass alone, which PET-MAD quenched and r²SCAN relaxed. They are from PBE0 with 1/ε∞ of exact exchange, in one snapshot of PET-MAD's zero-point and 300 K vibrations. The channel's edges are HSE06's at r²SCAN's lattice, with the valence edge raised as spin–orbit coupling raises r²SCAN's. The code is our DFT code, but for the channel's lattice and spin–orbit shift and the glass's ε∞, which are VASP's.", "check_against_measurements": {"summary": "This method failed its check, against internal photoemission from one group on 12 channels and photoemission from seven groups on silicon. Between channels, a change in the insulator's conduction edge over the channel's valence edge was 0.68 eV off (root mean square), where 0.5 was allowed and predicting no change gives 0.70. A change of insulator was 0.69 eV off for electrons, against 0.64, and 0.87 for holes, against 0.92. Without silica, both were about twice as far off as predicting no change. Against internal photoemission, the conduction edges of insulators other than silica lay 0.5 eV too low on silicon, on average, and 0.5 eV too high on germanium. Barriers for holes were 0.7 eV too high on average, and Al₂O₃'s and HfO₂'s on silicon 0.9 to 2.3 eV too high. Nine of the alloy channels weren't compared, SiGe among them. The channel's gap, which the barrier for electrons subtracts, is unchecked, as are the density, the permittivity and the bonds.", "properties": {}}, "caveats": ["The potential feels no long-range field, and it sets where the ions near the interface end up, and so the interface's dipole. Melting eight pairs again in r²SCAN moved their mean barriers by up to 0.7 eV, and the standard errors leave that out.", "A stack has a gap if r²SCAN gives it over 0.3 eV at its one k-point. The others are averaged in, and the mean is unsound if they are the majority.", "By our own rule, a cell is partly crystallised if its cations' strongest Bragg peak is over half a perfect crystal's. Glassy ones have 0.15 to 0.4 of it, and some lie between.", "The hybrid's gaps of these glasses can miss those of real films by about 2 eV either way. Silica's is 9.9 eV against a measured 8.9 (Afanas'ev and Stesmans, 2000)."], "against_photoemission": "This very pair wasn't compared. In the check's Ta₂O₅ on Si, the barrier for holes is 0.53 eV above one group's measured value. This design may miss by another amount.", "this_stack": {"electron_barrier_ev": 0.358, "hole_barrier_ev": 4.099, "r2scan_gap_at_one_k_point_ev": 0.565}, "mean_of_all_stacks": {"electron_barrier_ev": 0.774, "hole_barrier_ev": 3.682, "percent_with_a_gap": 90.0}, "partly_crystallised": false, "strongest_bragg_peak_of_the_cations": 0.281, "mean_atom_of_the_channel_faces": {"bonds_to_insulator_anions": 2.125, "bonds_to_insulator_cations": 0.0, "bonds_along_the_face": 0.0, "share_with_under_four_bonds": 0.0}, "largest_force_left_ev_angstrom": 0.082, "quench_ps": 14.1, "structure_from_learned_potential": {"lattice_angstrom": [[10.88, 0.0, 0.0], [0.0, 10.88, 0.0], [0.0, 0.0, 31.198]], "sites_fractional": [["Si", 0.9725, 0.9669, 0.4358], ["Si", 0.268, 0.2685, 0.4347], ["Si", 0.021, 0.5182, 0.43], ["Si", 0.2244, 0.724, 0.4327], ["Si", 0.5153, 0.0095, 0.4377], ["Si", 0.719, 0.2193, 0.4359], ["Si", 0.4774, 0.4729, 0.4359], ["Si", 0.7611, 0.7632, 0.439], ["Si", 0.1255, 0.3703, 0.3903], ["Si", 0.3726, 0.1184, 0.3941], ["Si", 0.1185, 0.8694, 0.3913], ["Si", 0.3752, 0.6203, 0.3927], ["Si", 0.6202, 0.3674, 0.3925], ["Si", 0.8697, 0.1177, 0.394], ["Si", 0.6238, 0.8708, 0.3935], ["Si", 0.8677, 0.6243, 0.3928], ["Si", 0.9951, 0.2445, 0.3497], ["Si", 0.2465, 0.9973, 0.3497], ["Si", 0.9946, 0.7458, 0.3479], ["Si", 0.2503, 0.4986, 0.3479], ["Si", 0.4953, 0.245, 0.3487], ["Si", 0.7468, 0.9965, 0.3488], ["Si", 0.4986, 0.7481, 0.3497], ["Si", 0.7461, 0.4958, 0.3498], ["Si", 0.125, 0.125, 0.3051], ["Si", 0.375, 0.375, 0.3051], ["Si", 0.125, 0.625, 0.3051], ["Si", 0.375, 0.875, 0.3051], ["Si", 0.625, 0.125, 0.3051], ["Si", 0.875, 0.375, 0.3051], ["Si", 0.625, 0.625, 0.3051], ["Si", 0.875, 0.875, 0.3051], ["Si", 0.0, 0.0, 0.2615], ["Si", 0.25, 0.25, 0.2615], ["Si", 0.0, 0.5, 0.2615], ["Si", 0.25, 0.75, 0.2615], ["Si", 0.5, 0.0, 0.2615], ["Si", 0.75, 0.25, 0.2615], ["Si", 0.5, 0.5, 0.2615], ["Si", 0.75, 0.75, 0.2615], ["Si", 0.125, 0.375, 0.218], ["Si", 0.375, 0.125, 0.218], ["Si", 0.125, 0.875, 0.218], ["Si", 0.375, 0.625, 0.218], ["Si", 0.625, 0.375, 0.218], ["Si", 0.875, 0.125, 0.218], ["Si", 0.625, 0.875, 0.218], ["Si", 0.875, 0.625, 0.218], ["Si", 0.0, 0.25, 0.1744], ["Si", 0.25, 0.0, 0.1744], ["Si", 0.0, 0.75, 0.1744], ["Si", 0.25, 0.5, 0.1744], ["Si", 0.5, 0.25, 0.1744], ["Si", 0.75, 0.0, 0.1744], ["Si", 0.5, 0.75, 0.1744], ["Si", 0.75, 0.5, 0.1744], ["Si", 0.125, 0.125, 0.1308], ["Si", 0.375, 0.375, 0.1308], ["Si", 0.125, 0.625, 0.1308], ["Si", 0.375, 0.875, 0.1308], ["Si", 0.625, 0.125, 0.1308], ["Si", 0.875, 0.375, 0.1308], ["Si", 0.625, 0.625, 0.1308], ["Si", 0.875, 0.875, 0.1308], ["Si", 0.9997, 0.9975, 0.0876], ["Si", 0.253, 0.2525, 0.0846], ["Si", 0.9951, 0.5016, 0.085], ["Si", 0.2431, 0.7595, 0.0879], ["Si", 0.4928, 0.0063, 0.0855], ["Si", 0.744, 0.2602, 0.0867], ["Si", 0.5028, 0.4971, 0.0876], ["Si", 0.7539, 0.7497, 0.0854], ["Si", 0.1235, 0.3772, 0.0421], ["Si", 0.373, 0.1303, 0.0354], ["Si", 0.1091, 0.866, 0.0412], ["Si", 0.3762, 0.6326, 0.0501], ["Si", 0.616, 0.3751, 0.0399], ["Si", 0.8767, 0.1334, 0.048], ["Si", 0.6237, 0.8801, 0.0455], ["Si", 0.8738, 0.625, 0.0362], ["Si", 0.0091, 0.235, 0.0], ["Si", 0.205, 0.0202, 0.9996], ["Si", 0.0227, 0.6961, 0.9824], ["Si", 0.2432, 0.526, 0.0065], ["Si", 0.5085, 0.1819, 0.9732], ["Si", 0.7335, 0.0284, 0.0072], ["Si", 0.5107, 0.7384, 0.0053], ["Si", 0.7116, 0.5248, 0.9934], ["Ta", 0.7784, 0.9032, 0.7832], ["O", 0.2121, 0.1115, 0.7931], ["O", 0.2642, 0.1736, 0.6697], ["O", 0.5147, 0.4899, 0.6794], ["O", 0.065, 0.3139, 0.8205], ["O", 0.4719, 0.0282, 0.6568], ["Ta", 0.8808, 0.3746, 0.5157], ["Ta", 0.863, 0.6493, 0.7175], ["Ta", 0.3439, 0.4286, 0.7053], ["O", 0.7054, 0.923, 0.6216], ["O", 0.6094, 0.6359, 0.988], ["O", 0.6438, 0.1284, 0.9842], ["O", 0.7044, 0.724, 0.5692], ["O", 0.2382, 0.7678, 0.5695], ["O", 0.5327, 0.5196, 0.4807], ["O", 0.802, 0.9641, 0.9654], ["Ta", 0.671, 0.4022, 0.6709], ["O", 0.633, 0.5091, 0.7753], ["O", 0.876, 0.9912, 0.7305], ["O", 0.545, 0.6085, 0.9034], ["O", 0.1098, 0.8153, 0.6512], ["O", 0.1224, 0.6193, 0.4452], ["O", 0.8783, 0.4386, 0.8666], ["O", 0.5339, 0.307, 0.9443], ["O", 0.0041, 0.7647, 0.7389], ["O", 0.9596, 0.8572, 0.5774], ["O", 0.7337, 0.6145, 0.848], ["O", 0.7207, 0.5726, 0.6979], ["Ta", 0.2698, 0.4935, 0.9084], ["O", 0.9652, 0.4194, 0.568], ["O", 0.6481, 0.8437, 0.816], ["Ta", 0.3605, 0.8598, 0.5223], ["O", 0.9877, 0.6633, 0.8581], ["O", 0.4024, 0.4196, 0.8814], ["O", 0.5433, 0.5178, 0.574], ["Ta", 0.8092, 0.1792, 0.7488], ["Ta", 0.5708, 0.4359, 0.9056], ["O", 0.9769, 0.22, 0.5231], ["Ta", 0.3981, 0.9249, 0.9241], ["O", 0.7669, 0.314, 0.7101], ["Ta", 0.604, 0.7387, 0.8657], ["O", 0.9726, 0.455, 0.4746], ["O", 0.1296, 0.5727, 0.6102], ["La", 0.3851, 0.5912, 0.6093], ["O", 0.1537, 0.9485, 0.7217], ["La", 0.9803, 0.2515, 0.8892], ["O", 0.5786, 0.2589, 0.6577], ["O", 0.2498, 0.9622, 0.9533], ["O", 0.3631, 0.8205, 0.7758], ["La", 0.5337, 0.6696, 0.7339], ["O", 0.7395, 0.7816, 0.7399], ["O", 0.3237, 0.4709, 0.9655], ["Ta", 0.0323, 0.7135, 0.8011], ["Ta", 0.8199, 0.7926, 0.6043], ["Ta", 0.4998, 0.1502, 0.7013], ["O", 0.7855, 0.7687, 0.9001], ["Ta", 0.6118, 0.6047, 0.5275], ["O", 0.7928, 0.4329, 0.6297], ["Ta", 0.9974, 0.907, 0.6947], ["O", 0.7739, 0.2795, 0.4791], ["O", 0.8924, 0.5845, 0.7768], ["O", 0.3454, 0.5839, 0.728], ["O", 0.2595, 0.6509, 0.8837], ["O", 0.492, 0.7553, 0.6508], ["Ta", 0.2982, 0.7458, 0.832], ["Ta", 0.5332, 0.9027, 0.6244], ["Ta", 0.1246, 0.175, 0.6398], ["O", 0.2402, 0.9905, 0.5275], ["O", 0.3703, 0.3716, 0.4471], ["Ta", 0.123, 0.2496, 0.7724], ["O", 0.4648, 0.7153, 0.5329], ["O", 0.8081, 0.3078, 0.7908], ["O", 0.044, 0.3261, 0.6476], ["O", 0.106, 0.1263, 0.9832], ["O", 0.4432, 0.2934, 0.7283], ["O", 0.1574, 0.6273, 0.9798], ["O", 0.6512, 0.1118, 0.7247], ["O", 0.6464, 0.3848, 0.8563], ["O", 0.7544, 0.4881, 0.5268], ["O", 0.9857, 0.1998, 0.7402], ["O", 0.0381, 0.018, 0.479], ["O", 0.558, 0.8739, 0.8973], ["O", 0.7273, 0.4898, 0.9394], ["O", 0.2045, 0.3665, 0.7399], ["O", 0.437, 0.8033, 0.9651], ["O", 0.2936, 0.4365, 0.65], ["O", 0.3972, 0.041, 0.7381], ["O", 0.7672, 0.0749, 0.7968], ["Ta", 0.2664, 0.9633, 0.7649], ["O", 0.0148, 0.0464, 0.6575], ["O", 0.1827, 0.6283, 0.8037], ["Ta", 0.8889, 0.8984, 0.9212], ["O", 0.9423, 0.2866, 0.9578], ["O", 0.137, 0.3996, 0.9002], ["O", 0.465, 0.6897, 0.8309], ["O", 0.019, 0.8183, 0.9483], ["O", 0.4571, 0.0842, 0.9354], ["Ta", 0.7533, 0.4634, 0.8112], ["Ta", 0.0933, 0.7401, 0.5994], ["O", 0.2116, 0.2195, 0.4808], ["O", 0.1527, 0.8527, 0.8078], ["O", 0.698, 0.7076, 0.481], ["Ta", 0.9713, 0.4736, 0.6249], ["O", 0.4597, 0.9465, 0.4809], ["O", 0.1507, 0.1548, 0.5812], ["O", 0.2731, 0.7789, 0.4775], ["O", 0.9195, 0.6457, 0.6047], ["O", 0.3246, 0.8866, 0.8697], ["O", 0.9543, 0.601, 0.9454], ["O", 0.9084, 0.8465, 0.8132], ["O", 0.6166, 0.116, 0.4499], ["Ta", 0.8688, 0.5901, 0.8944], ["O", 0.8692, 0.8652, 0.45], ["Ta", 0.1218, 0.1214, 0.5187], ["O", 0.872, 0.7933, 0.6691], ["O", 0.9358, 0.026, 0.8879], ["O", 0.4555, 0.9251, 0.5733], ["O", 0.9633, 0.5525, 0.6833]]}, "structure_after_r2scan": {"lattice_angstrom": [[10.88, 0.0, 0.0], [0.0, 10.88, 0.0], [0.0, 0.0, 31.198]], "sites_fractional": [["Si", 0.9733, 0.9663, 0.4361], ["Si", 0.2717, 0.2709, 0.4346], ["Si", 0.025, 0.5189, 0.4297], ["Si", 0.2258, 0.7218, 0.4334], ["Si", 0.5194, 0.0115, 0.4366], ["Si", 0.721, 0.2178, 0.4363], ["Si", 0.4789, 0.4718, 0.4367], ["Si", 0.7654, 0.7645, 0.439], ["Si", 0.1282, 0.3709, 0.3903], ["Si", 0.3742, 0.1195, 0.3944], ["Si", 0.1209, 0.8694, 0.3925], ["Si", 0.3773, 0.6201, 0.3937], ["Si", 0.6224, 0.3677, 0.3936], ["Si", 0.8719, 0.1179, 0.3947], ["Si", 0.6265, 0.8707, 0.3938], ["Si", 0.8701, 0.6241, 0.3934], ["Si", 0.9964, 0.2452, 0.3497], ["Si", 0.2473, 0.9977, 0.3498], ["Si", 0.9961, 0.7468, 0.3482], ["Si", 0.2522, 0.4998, 0.3478], ["Si", 0.4969, 0.2464, 0.3488], ["Si", 0.7483, 0.9972, 0.3488], ["Si", 0.4995, 0.7484, 0.3498], ["Si", 0.747, 0.4964, 0.3498], ["Si", 0.125, 0.125, 0.3051], ["Si", 0.375, 0.375, 0.3051], ["Si", 0.125, 0.625, 0.3051], ["Si", 0.375, 0.875, 0.3051], ["Si", 0.625, 0.125, 0.3051], ["Si", 0.875, 0.375, 0.3051], ["Si", 0.625, 0.625, 0.3051], ["Si", 0.875, 0.875, 0.3051], ["Si", 0.0, 0.0, 0.2615], ["Si", 0.25, 0.25, 0.2615], ["Si", 0.0, 0.5, 0.2615], ["Si", 0.25, 0.75, 0.2615], ["Si", 0.5, 0.0, 0.2615], ["Si", 0.75, 0.25, 0.2615], ["Si", 0.5, 0.5, 0.2615], ["Si", 0.75, 0.75, 0.2615], ["Si", 0.125, 0.375, 0.218], ["Si", 0.375, 0.125, 0.218], ["Si", 0.125, 0.875, 0.218], ["Si", 0.375, 0.625, 0.218], ["Si", 0.625, 0.375, 0.218], ["Si", 0.875, 0.125, 0.218], ["Si", 0.625, 0.875, 0.218], ["Si", 0.875, 0.625, 0.218], ["Si", 0.0, 0.25, 0.1744], ["Si", 0.25, 0.0, 0.1744], ["Si", 0.0, 0.75, 0.1744], ["Si", 0.25, 0.5, 0.1744], ["Si", 0.5, 0.25, 0.1744], ["Si", 0.75, 0.0, 0.1744], ["Si", 0.5, 0.75, 0.1744], ["Si", 0.75, 0.5, 0.1744], ["Si", 0.125, 0.125, 0.1308], ["Si", 0.375, 0.375, 0.1308], ["Si", 0.125, 0.625, 0.1308], ["Si", 0.375, 0.875, 0.1308], ["Si", 0.625, 0.125, 0.1308], ["Si", 0.875, 0.375, 0.1308], ["Si", 0.625, 0.625, 0.1308], ["Si", 0.875, 0.875, 0.1308], ["Si", 0.0012, 0.9964, 0.0882], ["Si", 0.2529, 0.2522, 0.0852], ["Si", 0.9959, 0.502, 0.0851], ["Si", 0.2448, 0.7578, 0.0884], ["Si", 0.4924, 0.0063, 0.0866], ["Si", 0.7436, 0.2602, 0.0865], ["Si", 0.5053, 0.4943, 0.0871], ["Si", 0.7553, 0.7482, 0.0863], ["Si", 0.126, 0.379, 0.0423], ["Si", 0.3711, 0.1274, 0.0371], ["Si", 0.1118, 0.8657, 0.0417], ["Si", 0.3795, 0.6322, 0.0508], ["Si", 0.6123, 0.3679, 0.0366], ["Si", 0.8802, 0.1335, 0.0493], ["Si", 0.6261, 0.8813, 0.048], ["Si", 0.8736, 0.6245, 0.0366], ["Si", 0.0123, 0.2348, 0.0015], ["Si", 0.2089, 0.0198, 0.0019], ["Si", 0.0248, 0.7129, 0.9889], ["Si", 0.2438, 0.5312, 0.0071], ["Si", 0.5198, 0.2022, 0.9833], ["Si", 0.7368, 0.028, 0.0098], ["Si", 0.5154, 0.741, 0.0077], ["Si", 0.7136, 0.5263, 0.9955], ["Ta", 0.7822, 0.9094, 0.7829], ["O", 0.2158, 0.1208, 0.7925], ["O", 0.2891, 0.1853, 0.668], ["O", 0.5212, 0.4994, 0.6815], ["O", 0.0661, 0.3211, 0.819], ["O", 0.4842, 0.0288, 0.6551], ["Ta", 0.8852, 0.3723, 0.5148], ["Ta", 0.8741, 0.6548, 0.7161], ["Ta", 0.3488, 0.4385, 0.7063], ["O", 0.7181, 0.9307, 0.6207], ["O", 0.6129, 0.6392, 0.9894], ["O", 0.6524, 0.1325, 0.9877], ["O", 0.7113, 0.7296, 0.569], ["O", 0.2498, 0.7739, 0.5708], ["O", 0.5359, 0.5179, 0.4821], ["O", 0.7992, 0.9587, 0.9679], ["Ta", 0.6753, 0.4121, 0.6682], ["O", 0.6429, 0.5207, 0.7763], ["O", 0.8804, 0.9988, 0.7277], ["O", 0.5505, 0.6094, 0.9047], ["O", 0.1165, 0.8191, 0.6509], ["O", 0.1231, 0.6195, 0.4481], ["O", 0.8882, 0.4473, 0.8669], ["O", 0.541, 0.3113, 0.9451], ["O", 0.0093, 0.7735, 0.7379], ["O", 0.9694, 0.8627, 0.5759], ["O", 0.7389, 0.6178, 0.8493], ["O", 0.7299, 0.5812, 0.6957], ["Ta", 0.2794, 0.4952, 0.9064], ["O", 0.973, 0.4267, 0.567], ["O", 0.663, 0.8497, 0.8196], ["Ta", 0.3669, 0.8613, 0.5212], ["O", 0.9901, 0.6751, 0.8581], ["O", 0.4137, 0.4197, 0.8811], ["O", 0.5589, 0.5225, 0.5765], ["Ta", 0.8077, 0.1864, 0.7466], ["Ta", 0.5802, 0.4359, 0.9059], ["O", 0.983, 0.2214, 0.5262], ["Ta", 0.4063, 0.9373, 0.9286], ["O", 0.7645, 0.3241, 0.7085], ["Ta", 0.6084, 0.7425, 0.8679], ["O", 0.9761, 0.4511, 0.4739], ["O", 0.137, 0.579, 0.6092], ["La", 0.3929, 0.5979, 0.6055], ["O", 0.1588, 0.9529, 0.7223], ["La", 0.9859, 0.2564, 0.8898], ["O", 0.5789, 0.2707, 0.6551], ["O", 0.252, 0.9632, 0.955], ["O", 0.3714, 0.8336, 0.778], ["La", 0.5432, 0.6761, 0.732], ["O", 0.7446, 0.7868, 0.7406], ["O", 0.3221, 0.4821, 0.9644], ["Ta", 0.0363, 0.7205, 0.8014], ["Ta", 0.828, 0.7991, 0.6027], ["Ta", 0.4959, 0.1605, 0.6973], ["O", 0.789, 0.7707, 0.9023], ["Ta", 0.6199, 0.605, 0.5264], ["O", 0.8057, 0.4374, 0.6296], ["Ta", 0.0042, 0.9149, 0.6938], ["O", 0.777, 0.2765, 0.4802], ["O", 0.902, 0.5936, 0.7764], ["O", 0.355, 0.5888, 0.7326], ["O", 0.264, 0.6548, 0.8833], ["O", 0.5009, 0.7614, 0.6473], ["Ta", 0.303, 0.7608, 0.8344], ["Ta", 0.5453, 0.9076, 0.621], ["Ta", 0.1448, 0.1826, 0.6388], ["O", 0.2449, 0.9897, 0.5268], ["O", 0.3718, 0.3727, 0.4505], ["Ta", 0.1244, 0.257, 0.7713], ["O", 0.4716, 0.7146, 0.5344], ["O", 0.8092, 0.3142, 0.7888], ["O", 0.0596, 0.3317, 0.6455], ["O", 0.1097, 0.1261, 0.9861], ["O", 0.4476, 0.3024, 0.7278], ["O", 0.1555, 0.6365, 0.9853], ["O", 0.6485, 0.1236, 0.7216], ["O", 0.6575, 0.3847, 0.8562], ["O", 0.7616, 0.4897, 0.5269], ["O", 0.9854, 0.2071, 0.74], ["O", 0.0381, 0.0193, 0.4798], ["O", 0.5623, 0.8766, 0.8996], ["O", 0.7349, 0.4954, 0.9407], ["O", 0.207, 0.3733, 0.7385], ["O", 0.4436, 0.8125, 0.9685], ["O", 0.3005, 0.4526, 0.651], ["O", 0.4003, 0.05, 0.7362], ["O", 0.7645, 0.0823, 0.7937], ["Ta", 0.2726, 0.9724, 0.7651], ["O", 0.035, 0.0563, 0.6582], ["O", 0.1867, 0.6407, 0.8042], ["Ta", 0.8911, 0.9037, 0.9232], ["O", 0.9473, 0.2848, 0.9583], ["O", 0.1489, 0.3971, 0.8995], ["O", 0.4702, 0.7017, 0.8328], ["O", 0.0204, 0.8303, 0.9519], ["O", 0.4638, 0.0902, 0.9443], ["Ta", 0.7605, 0.4691, 0.8124], ["Ta", 0.1007, 0.7478, 0.5984], ["O", 0.2132, 0.2197, 0.4806], ["O", 0.1596, 0.8636, 0.8094], ["O", 0.7029, 0.7084, 0.4817], ["Ta", 0.9828, 0.4788, 0.623], ["O", 0.4643, 0.9455, 0.4801], ["O", 0.1654, 0.1574, 0.581], ["O", 0.2777, 0.7744, 0.4787], ["O", 0.9278, 0.653, 0.6059], ["O", 0.3312, 0.8956, 0.8723], ["O", 0.961, 0.6152, 0.9464], ["O", 0.9189, 0.8628, 0.8115], ["O", 0.6188, 0.1162, 0.4522], ["Ta", 0.8746, 0.5978, 0.8968], ["O", 0.8713, 0.8662, 0.4528], ["Ta", 0.1258, 0.1207, 0.5181], ["O", 0.8786, 0.7995, 0.6688], ["O", 0.9353, 0.0356, 0.8912], ["O", 0.4658, 0.9331, 0.5705], ["O", 0.9741, 0.5554, 0.6838]]}, "definitions": "The barrier for holes is the channel's valence edge less the insulator's, and that for electrons is the insulator's conduction edge less the channel's. By our own rule, the glass's valence edge passes over one filled level for every 20 anions, which in oxides usually puts it 0.2 to 0.7 eV under the highest, and with nitrogen can put it further. Its conduction edge passes over up to as many empty levels that are spread over fewer than ten atoms.", "run_times": ["r²SCAN and HSE06 on the channel's crystal in our DFT code (8 atoms): 26 s on 16 vCPUs (Intel Xeon).", "melt, quench and vibrations of the glass with PET-MAD, 6 runs (102 atoms): 1,970 to 2,643 s each on 4 vCPUs (AMD EPYC).", "r²SCAN relaxation of the glass in our DFT code, 6 runs (102 atoms): 142 to 890 s each on 16 vCPUs (AMD EPYC, Intel Xeon).", "levels of the glass in our DFT code, once with HSE06 and twice with dielectric-dependent PBE0, 6 runs (102 atoms): 246 to 553 s each on 16 vCPUs (AMD EPYC).", "melt and quench of the insulator on the channel with PET-MAD, 10 runs (206 atoms): 891 to 1,404 s each on 16 vCPUs (AMD EPYC).", "r²SCAN relaxation of the stack in our DFT code, 10 runs (206 atoms): 92 to 307 s each on 16 vCPUs (AMD EPYC, Intel Xeon)."]}